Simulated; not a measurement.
{"formula": "CuCd2GaSe4", "space_group": "I-42m", "property": "Raman spectrum", "method": {"name": "harmonic modes at Γ, from force constants by displacements in r²SCAN+rVV10, and Born charges and Raman tensors by perturbation theory in r²SCAN, with Placzek's formula for a powder's areas at 532 nm and 300 K, off resonance", "program": "The DFT code, with our own scripts for the modes, their symmetries and their areas", "known_error": "In our tests on 40 insulators, half of 110 measured Raman lines were met within 1.4%, and nine in ten within 7%."}, "notes": ["Strongest means of largest area. Widths aren't calculated, and a narrow line may stand taller.", "Only a few kinds of bond are examined in naming a mode's motion, so it may also stretch others.", "The remaining notes are on the crystal's structure and ground state.", "r²SCAN+rVV10 puts Cu's and Ag's filled d levels too high, so such a compound's gap is typically 0.6 to 1.1 eV too narrow, and can close."], "caution": "Some of these results are doubtful; see the notes after them.", "structure": {"cell": {"a": 5.802, "c": 11.782}, "sites": [["Cu", "2a", 0, 0, 0], ["Cd", "4d", 0, 0.5, 0.25], ["Ga", "2b", 0, 0, 0.5], ["Se", "8i", 0.2499, 0.2499, 0.3895]], "relaxed_in": "r²SCAN+rVV10", "starting_structure": "a calculated one from the Materials Project"}, "values": {"lines_allowed_by_symmetry": 14, "strongest_line_cm-1": null, "strongest_line_percent_of_area": null, "strongest_line_efficiency_1e-9_per_cm_per_sr": null, "total_efficiency_1e-9_per_cm_per_sr": null, "lines": [{"frequency_cm-1": 48, "symmetry": "E", "area_percent_of_strongest": null, "kinetic_energy_and_motion": "Cd 36%, Se 33%, Cu 26%"}, {"frequency_cm-1": 57, "symmetry": "B1", "area_percent_of_strongest": null, "kinetic_energy_and_motion": "Cd 75%, Se 25%"}, {"frequency_cm-1": 71, "symmetry": "E", "area_percent_of_strongest": null, "kinetic_energy_and_motion": "Cd 57%, Se 27%"}, {"frequency_cm-1": 76, "symmetry": "B2", "area_percent_of_strongest": null, "kinetic_energy_and_motion": "Cu 51%, Se 26%, Ga 22%"}, {"frequency_cm-1": 141, "symmetry": "E", "area_percent_of_strongest": null, "kinetic_energy_and_motion": "Cu 50%, Cd 28%; stretches Cu–Se"}, {"frequency_cm-1": 158, "symmetry": "B2", "area_percent_of_strongest": null, "kinetic_energy_and_motion": "Cd 37%, Cu 26%, Se 22%"}, {"frequency_cm-1": 174, "symmetry": "A1", "area_percent_of_strongest": null, "kinetic_energy_and_motion": "Se 100%"}, {"frequency_cm-1": 178, "symmetry": "B2", "area_percent_of_strongest": null, "kinetic_energy_and_motion": "Se 57%, Cd 29%; stretches Cu–Se"}, {"frequency_cm-1": 182, "symmetry": "E", "area_percent_of_strongest": null, "kinetic_energy_and_motion": "Se 67%, Cd 29%"}, {"frequency_cm-1": 190, "symmetry": "E", "area_percent_of_strongest": null, "kinetic_energy_and_motion": "Se 69%, Cd 17%; stretches Cu–Se"}, {"frequency_cm-1": 195, "symmetry": "A1", "area_percent_of_strongest": null, "kinetic_energy_and_motion": "Se 100%"}, {"frequency_cm-1": 216, "symmetry": "B1", "area_percent_of_strongest": null, "kinetic_energy_and_motion": "Se 75%, Cd 25%"}, {"frequency_cm-1": 228, "symmetry": "B2", "area_percent_of_strongest": null, "kinetic_energy_and_motion": "Ga 52%, Se 48%; stretches Ga–Se"}, {"frequency_cm-1": 234, "symmetry": "E", "area_percent_of_strongest": null, "kinetic_energy_and_motion": "Ga 56%, Se 44%; stretches Ga–Se"}], "optical_modes_by_where_symmetry_allows_them": {"Raman": "2A1 + 2B1", "Raman and infrared": "4B2 + 6E", "neither Raman nor infrared": "A2"}, "mean_electronic_permittivity": 8.16}, "ground_state": {"method": "r²SCAN+rVV10", "program": "dft", "energy_above_hull_meV_per_atom": 21, "magnetic_order": "none"}, "notes_on_the_results": {"notes": ["In r²SCAN+rVV10 the least direct gap is only 0.56 eV, under our limit of 0.7 eV, below which a response of third order depends strongly on the gap, and may not be converged. So the lines' areas are unsettled, and nothing that rests on them counts as a value.", "Its lines under 50 cm⁻¹ aren't counted among the strongest, in the shares or in the efficiencies. They lie close to the laser's own line, and their areas go nearly as the inverse square of an unsure frequency. As calculated, and in percent of the strongest line above 50 cm⁻¹, the area is 9 at 48 cm⁻¹.", "By the unsettled areas, the line of largest area above 50 cm⁻¹, at 174 cm⁻¹ and of symmetry A1, has an efficiency of 9568 × 10⁻⁹ per cm and steradian, and 60% of the area of all the transverse lines above 50 cm⁻¹. Together, they have 15885 × 10⁻⁹ per cm and steradian.", "In the vibration at 174 cm⁻¹, with the largest move of an atom taken as 0.1 Å, the first-order changes of length include +0.05 Å for Ga–Se (2.43 Å long), −0.10 Å for Cu–Se (2.43 Å long) and +0.03 Å for Cd–Se (2.63 Å long).", "With a least direct gap of only 0.56 eV in r²SCAN+rVV10, the Raman strengths are rough, and in our test a gap of 1.2 eV gave ZnO the wrong strongest line. They grow fast as a gap narrows, so any error in the gap shows in them, and a laser of 2.33 eV that is near the real gap, or above it, gives other strengths, by resonance.", "Polar modes are given at their transverse frequencies, with only the Raman area that is scattered within about 15 cm⁻¹ of those. Their longitudinal and oblique waves scatter at other frequencies, up to 250 cm⁻¹, and are left out of the lines, the total and the shares.", "A separate calculation of its harmonic spectrum, by frozen waves, found no imaginary mode at its own wavevectors."]}, "run_times": {"this_property": ["r²SCAN+rVV10 finite-difference Γ-point phonons with their ground state (8 atoms, 200 k-points): 69 s on 16 vCPUs (AMD EPYC).", "r²SCAN DFPT permittivity and Born charges with their ground state (8 atoms, 200 k-points, further k-points of its own for the field's response): 41 s on 16 vCPUs (AMD EPYC).", "r²SCAN DFPT Raman tensors and χ⁽²⁾ with their ground state (8 atoms, 4×4×4 k-mesh, 7×7×7 k-mesh for the density and further k-points of its own for the field's response): 18 min on 16 vCPUs (AMD EPYC).", "Together these used 5.3 vCPU-hours."]}}